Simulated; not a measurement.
{"formula": "Y2TeO6", "space_group": "P2_1/c", "property": "lattice thermal conductivity", "of": {"temperature_K": 600}, "method": {"name": "the phonons' Boltzmann equation with three-phonon, four-phonon and isotope scattering, and wave-like tunnelling between branches, on forces from r²SCAN", "program": "The DFT code, phono3py 4.13 and FourPhonon 1.3, with our own scripts for the force constants", "known_error": "In our test of r²SCAN near 300 K on 7 crystals with such strongly damped phonons, it was typically a factor of 1.4 from the measured value, and mostly too low."}, "notes": ["The crystal is taken as perfectly ordered, and any mixing of its elements on one kind of site, as in a solid solution, would usually lower the conductivity, and greatly if their masses differ widely.", "The conductivity is a mean over directions, for the perfect lattice as it is at 0 K, whether or not that survives to this temperature.", "The force constants were fitted to the forces in 78 randomly displaced supercells, with Born charges found by perturbation theory with r²SCAN.", "The strongest bonds set the cubic forces' share, which says little of a loosely held atom.", "The carriers' medians are weighted by the heat that each mode carries, and that of the free path needn't be the product of the other two. These medians follow whichever modes still carry the heat, so more scattering can raise them.", "Branches are counted from the lowest at each wavevector.", "The phonons' mesh has 405 wavevectors, and a listed mode's share of the heat is that of all its equivalent wavevectors together. The modes nearest Γ also stand for the longer waves that the mesh misses, so their shares, and those of the lowest frequencies, depend on the mesh.", "Tunnelling between branches is in the conductivity, and is left out of the shares of the heat and of the medians.", "An element's sites are numbered in the order in which the structure lists them.", "Wavevectors q are in the reciprocal axes of the conventional cell.", "The values leave out spin–orbit coupling.", "The remaining notes are on the crystal's structure and ground state.", "The gap in r²SCAN is typically 20 to 30% too narrow, by our tests."], "caution": "Some of these results are doubtful; see the notes after them.", "structure": {"cell": {"a": 5.454, "b": 5.719, "c": 9.255, "beta": 119.73}, "sites": [["Y", "4e", 0.3061, 0.0703, 0.7651], ["Te", "2a", 0, 0, 0], ["O", "4e", 0.0414, 0.1002, 0.2071], ["O", "4e", 0.2566, 0.7402, 0.1083], ["O", "4e", 0.3293, 0.1784, 0.0471]], "relaxed_in": "r²SCAN", "starting_structure": "a calculated one from the Alexandria database"}, "values": {"conductivity_W_per_m_K": 2.3, "conductivity_by_axis_W_per_m_K": {"a": 2.7, "b": 2.5, "c": 1.5}, "principal_conductivities_W_per_m_K": [1.5, 2.5, 2.9], "isotopically_pure_conductivity_W_per_m_K": 2.3, "conductivity_in_100_nm_grains_W_per_m_K": 1.9, "conductivity_by_axis_within_one_100_nm_grain_W_per_m_K": {"a": 2.2, "b": 2.1, "c": 1.3}, "frequency_below_which_heat_is_carried_in_100_nm_grains_cm-1": {"50%": 66, "90%": 386}, "percent_of_heat_by_the_lowest_three_branches_in_100_nm_grains": 66, "lattice_thermal_diffusivity_mm2_per_s": 0.85, "isochoric_heat_capacity_MJ_per_m3_K": 2.74, "heat_carriers": {"median_free_path_nm": 15, "median_speed_km_per_s": 2.9, "median_lifetime_ps": 4.3, "percent_of_heat_capacity_that_carries_half_the_heat": 0.56}, "frequency_below_which_heat_is_carried_cm-1": {"50%": 55, "90%": 240}, "percent_of_heat_by_frequency_cm-1": {"0 to 50": 42, "50 to 100": 35, "100 to 150": 7, "150 to 200": 4, "200 to 250": 2, "250 to 300": 1, "300 to 350": 1, "350 to 400": 1, "400 to 450": 2, "450 to 500": 1, "over 500": 4}, "percent_of_heat_by_branch": {"1": 20, "2": 31, "3": 22, "4": 4, "5": 2, "6": 1, "7 to 54": 20}, "modes_that_carry_the_most_heat": [{"branch": 3, "at": "q = (0, 1/9, 0)", "equivalent_wavevectors": 2, "frequency_cm-1": 39, "speed_km_per_s": 5.9, "lifetime_ps": 18, "percent_of_heat": 4.5}, {"branch": 2, "at": "q = (0, 1/9, 0)", "equivalent_wavevectors": 2, "frequency_cm-1": 23, "speed_km_per_s": 3.5, "lifetime_ps": 45, "percent_of_heat": 3.9}, {"branch": 1, "at": "q = (1/9, 0, 0)", "equivalent_wavevectors": 2, "frequency_cm-1": 28, "speed_km_per_s": 3.5, "lifetime_ps": 32, "percent_of_heat": 3.3}, {"branch": 2, "at": "q = (1/9, 0, 0)", "equivalent_wavevectors": 2, "frequency_cm-1": 28, "speed_km_per_s": 3.5, "lifetime_ps": 26, "percent_of_heat": 2.7}, {"branch": 3, "at": "q = (1/9, 0, 0)", "equivalent_wavevectors": 2, "frequency_cm-1": 41, "speed_km_per_s": 5.1, "lifetime_ps": 11, "percent_of_heat": 2.4}, {"branch": 2, "at": "q = (1/9, 1/9, −1/5)", "equivalent_wavevectors": 4, "frequency_cm-1": 34, "speed_km_per_s": 3.4, "lifetime_ps": 15, "percent_of_heat": 2.3}, {"branch": 3, "at": "q = (1/9, 1/9, 0)", "equivalent_wavevectors": 4, "frequency_cm-1": 59, "speed_km_per_s": 5.5, "lifetime_ps": 5.5, "percent_of_heat": 2.3}, {"branch": 2, "at": "q = (1/9, 1/9, 0)", "equivalent_wavevectors": 4, "frequency_cm-1": 33, "speed_km_per_s": 3.4, "lifetime_ps": 12, "percent_of_heat": 1.9}], "heat_capacity_weighted_anharmonic_linewidth_percent_of_frequency": 4.6, "cubic_forces_at_classical_thermal_displacements_percent_of_harmonic": 19, "four_phonon_percent_of_heat_carrying_phonons_scattering": 14, "tunnelling_percent_of_conductivity": 21}, "ground_state": {"method": "r²SCAN", "program": "dft", "energy_above_hull_meV_per_atom": 67, "magnetic_order": "none"}, "notes_on_the_results": {"notes": ["The direction of the lowest principal value lies 5° from c.", "The conductivity would be 15% higher without four-phonon scattering, and unchanged in the relaxation-time approximation.", "Our own correction for the longest sound waves, which phono3py's mesh samples poorly, gives 12% of the conductivity.", "The grains' walls are taken to scatter every phonon. The conductivity in grains includes 0.48 W/(m K) of tunnelling, which was calculated again with the walls' scattering added to the modes' widths. The values by axis within one grain include tunnelling.", "Tunnelling isn't calculated again for the mean values without four-phonon scattering and with one isotope of each element, but is held at 0.48 W/(m K).", "By the fitted force constants, the lowest optical mode at Γ is 88 cm⁻¹, with 52% of its kinetic energy on Y and 48% on O (19% on O1 and 17% on O2); and the lowest mode of the waves that double the cell, at q = (0, 0, 1/2), is 57 cm⁻¹, with 48% of its kinetic energy on Y, 30% on Te and 22% on O. A mode can be low because its atoms are heavy, so these shares needn't show which atom is held most loosely.", "At 600 K its phonons are strongly damped. Heat then also shifts their frequencies, which is left out, and can change the value by a third or more.", "A separate calculation of its harmonic spectrum, by frozen waves, found no imaginary mode at its own wavevectors.", "The remaining notes are on the crystal's structure and ground state.", "The crystal lies 67 meV per atom above another structure of this formula, a measured one (COD 2213598) in space group P2_12_12_1."]}, "run_times": {"this_property": ["Drawing of randomly displaced supercells: 3 s on 4 vCPUs (AMD EPYC).", "r²SCAN single point, 60 runs: from 5 s (72 atoms, 4 k-points) to 41 s (90 atoms, 6 k-points) on 16 vCPUs, summing to 13 min.", "r²SCAN single point, 22 runs: from 20 s (54 atoms, 4 k-points) to 53 s (90 atoms, 2 k-points) on 4 vCPUs (Intel Xeon), summing to 13 min.", "r²SCAN DFPT permittivity and Born charges with their ground state (18 atoms, 36 k-points, further k-points of its own for the field's response): 16 s on 16 vCPUs (Intel Xeon).", "phono3py and FourPhonon, phonon Boltzmann transport with three-phonon scattering and randomly sampled four-phonon processes, after a fit of force constants to given forces (18 atoms, 405 three-phonon q-points): 7.0 min on 16 vCPUs (Intel Xeon).", "Together these used 6.4 vCPU-hours."]}}